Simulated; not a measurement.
{"step": "TiBr4* + AlI2* → AlBrI2* + TiBr3*", "face": "γ-TiAl(110)", "about": "Part of a network of reactions for the thermal atomic layer deposition of TiAl on itself. The slab was cut from the crystal at rev-vdW-DF2's lattice (a = 2.808, c = 4.064 Å), and is 8.4 Å thick, with its lowest 57% of atoms held and Al outermost. Its indices are those of the usual four-atom cell, whose a is √2 times that one. In rev-vdW-DF2 it had the lowest surface energy, by only 1 to 3%, of 8 endings of 5 low-index faces that aren't polar, each in its smallest cell, at chemical potentials midway between those of the film's equilibria with its two neighbouring solids. In rev-vdW-DF2's tests of this slab with Cl, CO and an adatom, a finer k-mesh than the energies' moved an energy of adsorption by up to 0.02 eV (1.3%), a wider cell (where the site was the same) by 0.02 eV (1.4%), and more held layers by 0.09 eV (6.0%), where the percentages are of those energies' mean size. The film is taken to be this form of the crystal, though it may grow in another, or be amorphous. The clean slab has no moment in rev-vdW-DF2, but r²SCAN+rVV10 has a magnetic state that is 5 meV an atom lower, which isn't used.", "method": "Plane-wave PAW DFT in our DFT code. rev-vdW-DF2 made the structures and vibrations, from starts that learned potentials proposed, and r²SCAN+rVV10, optB88-vdW and RPBE are single points on those structures. optB88-vdW is close kin to rev-vdW-DF2, so their agreement shows little, and RPBE has no dispersion, so it binds large fragments too weakly. A star marks what is adsorbed. Each fragment is alone in its cell on a clean face, where a film that grows is crowded and rough. Energies are electronic, with no zero-point energy unless they say so. The slab is Al48Ti36, with its lowest 48 atoms held, in a cell of 1.37 nm² by 25 Å, with a dipole correction. Its k-mesh is 2×2 shifted for structures and 3×3 for energies, which are extrapolated from a Gaussian smearing of 0.2 eV. Each energy had a search for lower electronic states. rev-vdW-DF2's also tested for a magnet, and the other methods have spin only where it found one. Wavenumbers are with the slab held still, so by the reduced mass the stretch of a bond to one of its atoms is too low, by up to about half where that atom is much the lighter. Reactants and products are each at their lowest found, and apart, from runs that aren't among those timed here. For a metal complex that any cycle doses, a whole silane, H2, O2, O3 and N2O, that is only among the forms in which it lands from the gas. Atoms count as bonded within 1.22 times the sum of their covalent radii plus 0.1 Å, and hollows of different stacking aren't told apart.", "search": "The learned potential PET-MAD began 18 scans and 40 guesses with the bonds half made, and refined the lowest, which it also tried at 24 other places. Another learned potential climbed from 32 copies of the lowest tops. DFT tried 2 of the lowest paths, and a lower one may exist. Moves between sites and conformers are taken to be faster than the step. One calculator jumped between all these structures, which is the likely cause of any warning on its trajectory's energy.", "known_errors": ["Against 15 barriers of small molecules on Ru, Rh, Ir and NiAl, derived from measurements (three are those of functionals that match molecular beams, one of them RPBE), the mean absolute error was 0.41 eV (46% of the mean size) in rev-vdW-DF2, 0.50 (55%) in r²SCAN+rVV10, 0.35 (39%) in optB88-vdW and 0.16 (18%) in RPBE. On average rev-vdW-DF2 put the 7 from the gas 0.56 eV (77%) too low, the 5 splittings on the surface 0.29 eV (31%) too low and the 3 recombinations 0.28 eV (22%) too high. In rev-vdW-DF2, 29 differences between them of over 0.2 eV (0.87 on average) were 58% off, and 86% had the right sign. So rev-vdW-DF2 missed our pass mark (0.2 eV and 25%, with differences under 50% off and 85% right in sign). RPBE met it. Trends between faces are barely tested. No measured case had a halogen, a precursor or a large ligand, or was on Mo or a silicide.", "In all 26 whole reactions that were checked against tabulated enthalpies (of metal halides, carbonyls and RuO₄), all four methods put the way from the gaseous precursor to the film too far uphill, by a mean 1.6 to 1.9 eV a molecule (47% to 57% of the mean size). Their spread doesn't show this error, and how it's shared among the steps is unknown.", "A random 162 steps were searched again on PET-MAD alone, about three times as hard and from another seed. In rev-vdW-DF2 its top was over 0.1 eV lower (about 14% of a typical barrier) in 24, and that much higher in 11. Only 10 of the lower ones were converged saddles that lead to the products, and those were at most 0.5 eV lower.", "As a test of the program alone, VASP made r²SCAN+rVV10 single points on the same structures for 1099 steps of smaller fragments without spin. Its barriers differed from our DFT code's by a mean 0.004 eV (0.6% of their mean size), and by at most 0.03."], "outcome": "The top is a saddle that was converged on DFT's forces, with a negative curvature along its mode. DFT relaxations from its two sides gave the structures before and after it. Those could stop at 0.05 eV/Å, so either may be a shelf and no true minimum.", "top_above_the_reactants_eV": {"rev-vdW-DF2": 0.28, "r²SCAN+rVV10": 0.32, "optB88-vdW": 0.27, "RPBE": 0.42, "range": "0.15 eV, 47% of their mean size (0.05 eV without RPBE)"}, "reaction_energy_eV": {"rev-vdW-DF2": 0.25, "r²SCAN+rVV10": 0.3, "optB88-vdW": 0.26, "RPBE": 0.16, "range": "0.14 eV, 58% of their mean size (0.05 eV without RPBE)", "signs": "agree"}, "rates": {"about": "By transition-state theory, at kT/h over the highest in free energy of the top and the two sides, with no tunnelling, diffusion or count of equivalent paths. Where two fragments meet, a constant is per site, and is to be multiplied by both coverages. The adsorbate's atoms vibrate harmonically on a rigid slab, with imaginary modes and those under 50 cm⁻¹ raised to that, which understates the entropy of what is loosely bound.", "°C": [200, 300, 400], "forward": {"rev-vdW-DF2_zero_point_change_to_the_top_eV": -0.01, "rev-vdW-DF2_prefactor_over_the_top_at_300_°C_per_s": "4.9e+12", "log10_rate_constant_per_s": {"rev-vdW-DF2": [9.8, 10.3, 10.7], "r²SCAN+rVV10": [9.4, 10.0, 10.4], "optB88-vdW": [10.0, 10.5, 10.8], "RPBE": [8.3, 9.1, 9.6], "range": [1.7, 1.4, 1.2], "range_without_RPBE": [0.6, 0.5, 0.4]}}, "backward": {"rev-vdW-DF2_zero_point_change_to_the_top_eV": 0.0, "rev-vdW-DF2_prefactor_over_the_top_at_300_°C_per_s": "1.2e+12", "log10_rate_constant_per_s": {"rev-vdW-DF2": [11.8, 11.9, 11.9], "r²SCAN+rVV10": [11.9, 12.0, 12.0], "optB88-vdW": [12.0, 12.0, 12.0], "RPBE": [9.3, 9.8, 10.2], "range": [2.7, 2.2, 1.8], "range_without_RPBE": [0.2, 0.1, 0.1]}}}, "in_rev-vdW-DF2": {"apart": {"TiBr4*": "Ti to 4 Al and 1 Ti; Br to 1 Al (×4)", "AlI2*": "Al to 4 Al and 1 Ti; I to 1 Al (×2)", "AlBrI2*": "Al to 4 Al and 1 Ti; Br to 1 Al; I to 1 Al (×2)", "TiBr3*": "Ti to 4 Al and 1 Ti; Br to 1 Al (×3)"}, "along_the_path": {"before": {"eV_against_the_top_on_the_structures_mesh": -0.19, "parting_Ti1–Br5_Å": 2.57, "forming_Br5–Al6_Å": 3.25, "bonded": "Ti to 4 Al and 1 Ti; Br to 1 Al (×4); Al to 4 Al and 1 Ti; I to 1 Al"}, "top": {"eV_against_the_top_on_the_structures_mesh": 0.0, "parting_Ti1–Br5_Å": 3.59, "forming_Br5–Al6_Å": 2.44, "bonded": "Ti to 4 Al and 1 Ti; Br to 1 Al (×4); Al to 4 Al and 1 Ti; I to 1 Al (×2)"}, "after": {"eV_against_the_top_on_the_structures_mesh": -0.19, "parting_Ti1–Br5_Å": 4.84, "forming_Br5–Al6_Å": 2.43, "bonded": "Ti to 4 Al and 1 Ti; Br to 1 Al (×4); Al to 4 Al and 1 Ti; I to 1 Al; I to 2 Al"}}, "at_the_top": {"bonds_to_the_slab_Å": {"Ti1–Ti(s)": [2.71], "Ti1–Al(s)": [2.87, 2.92, 2.96, 3.02], "Br2–Al(s)": [2.54], "Br3–Al(s)": [2.53], "Br4–Al(s)": [2.6], "Br5–Al(s)": [2.98], "Al6–Ti(s)": [2.66], "Al6–Al(s)": [2.81, 2.86, 2.9, 3.0], "I7–Al(s)": [2.77], "I8–Al(s)": [2.87]}, "own_bonds_Å": {"Ti1–Br2": 2.56, "Ti1–Br3": 2.59, "Ti1–Br4": 2.52, "Br5–Al6": 2.44, "Al6–I7": 2.87, "Al6–I8": 2.75}, "bader_charge_e": -2.11, "bader_charges_e": {"Ti1": 1.11, "Br2": -0.69, "Br3": -0.69, "Br4": -0.67, "Br5": -0.75, "Al6": 0.94, "I7": -0.68, "I8": -0.69}, "work_function_eV": {"clean": 4.29, "with_it": 4.83}, "d_band_centre_of_the_bonded_atoms_when_clean_eV": 1.13, "moment_of_the_cell_μB": 0.18, "largest_move_of_a_slab_atom_Å": 0.2, "wavenumbers_cm-1": "11i 21 28 36 48 55 57 65 74 78 80 88 92 98 110 112 116 127 175 201 217 243 268 319", "structure_Å": "Ti1 0.00 0.00 1.54; Br2 1.93 -1.28 2.64; Br3 -1.63 -1.73 2.56; Br4 -1.38 1.83 2.59; Br5 2.30 2.45 2.80; Al6 4.28 2.81 1.43; I7 5.93 0.90 2.80; I8 5.58 4.80 2.81; Ti(s) 0.04 0.06 -1.16; Al(s) -2.08 -1.36 0.10; Al(s) 2.23 -1.32 0.11; Al(s) -2.07 1.48 0.10; Al(s) 2.14 1.47 0.00; Ti(s) 4.23 2.86 -1.23; Al(s) 6.31 4.31 0.08; Al(s) 2.09 4.26 -0.03; Al(s) 6.36 1.45 0.12"}}, "notes": ["Past the top further bonds part, to give TiBr3* + AlBrI* + I*, so the path doesn't end at the equation's products, and any backward rate follows only from detailed balance."], "doubts": ["Some of these results are doubtful; see the notes after them."], "notes_on_the_results": {"doubts": ["TiBr3* has a moment, but r²SCAN+rVV10 would make the whole slab a magnet. So that method ran without spin, and its energy includes rev-vdW-DF2's change with spin, of -0.00 eV.", "TiBr3* has a moment in RPBE that differs from rev-vdW-DF2's by over 2 μB, so that energy may include the slab's own magnetism.", "The top has a moment, but r²SCAN+rVV10 would make the whole slab a magnet. So that method ran without spin, and its energy includes rev-vdW-DF2's change with spin, of -0.00 eV.", "The top has a moment in RPBE that differs from rev-vdW-DF2's by over 2 μB, so that energy may include the slab's own magnetism."]}, "run_times": ["a search for a fragment's poses with the learned potential PET-MAD (89 atoms): 1,091 s on 16 vCPUs (AMD EPYC).", "a search for a step's saddles with the learned potential PET-MAD (92 atoms): 1,195 s on 16 vCPUs (AMD EPYC).", "rev-vdW-DF2 search for a saddle and its ends in our DFT code, with the learned potential PET-MAD choosing the steps, 2 runs (92 atoms): 621 to 1,070 s each on 16 vCPUs (AMD EPYC, Intel Xeon).", "rev-vdW-DF2 relaxation of a slab in our DFT code (84 atoms): 24 s on 16 vCPUs (AMD EPYC).", "rev-vdW-DF2 single point on a slab in our DFT code, with a search for lower electronic states, 4 runs (84 to 92 atoms): 22 to 407 s each on 16 vCPUs (AMD EPYC, Intel Xeon).", "r²SCAN+rVV10 single point on a slab in our DFT code, with a search for lower electronic states, 2 runs (84 to 92 atoms): 85 to 255 s each on 16 vCPUs (AMD EPYC, Intel Xeon).", "optB88-vdW single point on a slab in our DFT code, with a search for lower electronic states, 2 runs (84 to 92 atoms): 35 to 563 s each on 16 vCPUs (AMD EPYC, Intel Xeon).", "RPBE single point on a slab in our DFT code, with a search for lower electronic states, 2 runs (84 to 92 atoms): 26 to 890 s each on 16 vCPUs (AMD EPYC, Intel Xeon).", "searches for saddles and their ends with a learned potential, and not DFT (92 atoms): 27 s on one shared H100.", "rev-vdW-DF2 force constants of an adsorbate by finite differences in our DFT code, 2 runs (92 atoms): 648 to 1,009 s each on 16 vCPUs (Intel Xeon)."]}